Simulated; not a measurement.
{"formula": "VCrC", "space_group": "Fdd2", "property": "magnetic ground state among collinear orders", "method": {"name": "r²SCAN", "program": "dft", "known_error": "On metals of V to Ni other than oxides and halides in our tests, it told rightly whether a magnet has a net moment or is an antiferromagnet in 82 of 96, made strong magnets' net moments 14% too large on average, and gave moments to 13 of 22 that have no magnetic order. Its competing phases and elements may have used any of our builds. Put on one zero, their energies agreed within 0.13 meV per atom in nine of ten, but about one magnetic run in fifty ended in another state."}, "notes": ["The moments are spins alone, and a site's is that within a sphere whose radius is about 0.4 of its atom's shortest bond.", "r²SCAN puts the magnetic metals Cr, Fe and Co too low in energy beside many of their compounds, so one that has been made can seem unstable, most of all where that element is among its competing phases.", "Plain r²SCAN's moments in the antiferromagnetic metals that we tested were about right where the measured ones are large, but 1 to 2 μB too high where those are about 2 μB or less. Plain r²SCAN also gives moments, small or large, to many metals that have no magnetic order."], "caution": "Some of these results are doubtful; see the notes after them.", "structure": {"cell": {"a": 8.854, "b": 9.872, "c": 5.708}, "sites": [["V", "16b", 0.1202, 0.0763, 0], ["Cr", "16b", 0.1205, 0.0757, 0.4949], ["C", "16b", 0.0003, 0.2468, 0.4982]], "relaxed_in": "r²SCAN", "starting_structure": "a calculated one from the Alexandria database"}, "values": {"magnetic_order": "antiferromagnetic", "kind_of_order_is_decided_in_this_method": true, "net_moment_μB_per_formula_unit": 0.0, "site_moments_μB": {"V": [0.09, -0.09], "Cr": [1.31, -1.31]}, "list_of_orders": [{"order": "the ground state's order (spins opposed in all of the Cr–Cr pairs at 2.55 Å, all at 2.80 Å and none at 2.84 Å)", "energy_meV_per_magnetic_atom": -29}, {"order": "spins opposed in all of the Cr–Cr pairs at 2.55 Å, none at 2.80 Å and all at 2.84 Å (1.0 μB on Cr)", "energy_meV_per_magnetic_atom": -24}, {"order": "spins opposed in half of the Cr–Cr pairs at 2.55 Å, all at 2.80 Å and half at 2.84 Å (0.2 to 1.1 μB on Cr)", "energy_meV_per_magnetic_atom": -16.4}, {"order": "spins opposed in all of the Cr–Cr pairs at 2.55 Å (1.0 μB on only half of the Cr)", "energy_meV_per_magnetic_atom": -10.8}, {"order": "no moments", "energy_meV_per_magnetic_atom": 0}]}, "ground_state": {"method": "r²SCAN", "program": "dft", "energy_above_hull_meV_per_atom": 132}, "notes_on_the_results": {"notes": ["By their coarse meshes of k-points, the list's energies can be several meV off.", "Spins are opposed in all of the Cr–Cr pairs at 2.61 Å and in all at 2.81 Å. The spins form alternating (100) layers, 2.2 Å apart.", "This is the lowest state found from 17 collinear starts. The list's distances and energies, per Cr, are from rougher runs with fewer k-points, on the structure relaxed from parallel spins. With the two compared states relaxed and with the full k-points, this state lies 42 meV per Cr below the state without moments. The list leaves out further states, from −7.4 up."]}}